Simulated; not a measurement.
{"formula": "KHgF", "space_group": "P4/nmm", "property": "spin–orbit splittings at the band edges", "method": {"name": "r²SCAN with spin–orbit coupling", "program": "dft", "known_error": "In our tests on 11 semiconductors with no atom heavier than tellurium, r²SCAN's split-off energies were typically 5% under the measured ones (in Carrier and Wei, arXiv:cond-mat/0403409), while its gaps are usually too narrow, and its spin splittings have had only one test against measurement (Sakano et al., arXiv:1205.3005)."}, "notes": ["The bands, and so the gap, were made self-consistent with spin–orbit coupling, with no atom moved.", "The crystal has an inversion, which with time reversal keeps every level twofold, so no band's spins are split.", "Coordinates of k are in the reciprocal axes of the conventional cell.", "The remaining notes are on the crystal's structure and ground state.", "The gap in r²SCAN+rVV10 is typically 20 to 30% too narrow, by our tests.", "With spin–orbit coupling a gap in r²SCAN+rVV10 is usually too narrow, so it needn't be nearer the real one than the gap without."], "caution": "The crystal's structure or ground state is in some doubt; see the notes after the results.", "structure": {"origin_choice": 2, "cell": {"a": 3.655, "c": 10.344}, "sites": [["K", "2c", 0.25, 0.25, 0.132], ["Hg", "2c", 0.25, 0.25, 0.5962], ["F", "2c", 0.25, 0.25, 0.8797]], "relaxed_in": "r²SCAN+rVV10", "starting_structure": "a calculated one from the Alexandria database"}, "values": {"r²SCAN_gap_without_the_coupling_eV": 1.51, "r²SCAN_gap_with_the_coupling_eV": 1.4, "valence_top_at": "A", "conduction_bottom_at": "near k = (0.39, 0, 0.5)", "valence_spin_splitting_meV": 0, "valence_spin_splitting_coefficient_α_eV_Å": 0, "conduction_spin_splitting_meV": 0, "conduction_spin_splitting_coefficient_α_eV_Å": 0}, "ground_state": {"method": "r²SCAN+rVV10", "program": "dft", "energy_above_hull_meV_per_atom": 107, "magnetic_order": "none"}, "notes_on_the_results": {"notes": ["Without the coupling, neither edge is a threefold level that lies clear of the other bands, so no split-off energy is given.", "The remaining notes are on the crystal's structure and ground state.", "The crystal's strongest bonds, judged by their lengths, formed layers before its relaxation, and now form a three-dimensional network."]}, "run_times": {"this_property": ["r²SCAN single point, 2 runs (6 atoms): 8 s (100 k-points) and 12 s (294 k-points) on 4 vCPUs (Intel Xeon).", "r²SCAN single point with band energies, 6 runs (6 atoms, 100 k-points): from 7 s (bands at 30 k-points) to 13 s (bands at 64 k-points) on 4 vCPUs (Intel Xeon), summing to 54 s.", "r²SCAN+SOC single point with band energies (6 atoms, 100 k-points, with a search for the band edges over many further k-points): 5 s on 16 vCPUs (Intel Xeon).", "Together these used 6.3 vCPU-minutes."]}}